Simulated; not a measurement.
{"formula": "MgCoSnF6", "space_group": "P312", "property": "magnetic ground state among collinear orders", "method": {"name": "r²SCAN+U (U = 2.3 eV on Co)", "program": "dft", "known_error": "On oxides and halides with a U in our tests, it told rightly whether a magnet has a net moment or is an antiferromagnet in 158 of 184, missed measured ordered moments by 0.3 μB on average, and gave an order to 10 of 11 that really have none. Its competing phases and elements may have used any of our builds. Put on one zero, their energies agreed within 0.13 meV per atom in nine of ten, but about one magnetic run in fifty ended in another state."}, "notes": ["The moments are spins alone, and a site's is that within a sphere whose radius is about 0.4 of its atom's shortest bond.", "The values with spin–orbit coupling rest on a further run, with no atom moved and the spins started along c. All the others leave it out.", "In our tests on five chlorides and bromides, the gap in r²SCAN with a U was up to 1.5 eV too narrow. We have tested no fluoride, whose gap may be several eV too narrow."], "caution": "Some of these results are doubtful; see the notes after them.", "values": {"magnetic_order": "antiferromagnetic", "kind_of_order_is_decided_in_this_method": false, "net_moment_μB_per_formula_unit": 0.0, "site_moments_μB": {"Co": [2.65, -2.65]}, "with_spin_orbit": {"sizes_of_spin_moments_μB": {"Co": 2.64}}, "without_it_on_the_same_k_points": {"sizes_of_spin_moments_μB": {"Co": 2.65}}, "list_of_orders": [{"order": "the ground state's order (spins opposed in all of the Co–Co pairs at 5.08 Å and 2/3 at 5.32 Å)", "energy_meV_per_magnetic_atom": -0.3}, {"order": "spins opposed in all of the Co–Co pairs at 5.08 Å and none at 5.32 Å", "energy_meV_per_magnetic_atom": -0.3}, {"order": "spins opposed in half of the Co–Co pairs at 5.08 Å and 2/3 at 5.32 Å", "energy_meV_per_magnetic_atom": -0.2}, {"order": "spins opposed in none of the Co–Co pairs at 5.08 Å and 2/3 at 5.32 Å", "energy_meV_per_magnetic_atom": -0.2}, {"order": "parallel spins", "energy_meV_per_magnetic_atom": 0}]}, "structure": {"cell": {"a": 5.324, "c": 5.084}, "sites": [["Mg", "1a", 0, 0, 0], ["Co", "1c", "1/3", "2/3", 0], ["Sn", "1f", "2/3", "1/3", 0.5], ["F", "6l", 0.0241, 0.3256, 0.7878]], "relaxed_in": "r²SCAN+U (U = 2.3 eV on Co)", "starting_structure": "a calculated one from the Alexandria database"}, "ground_state": {"method": "r²SCAN+U", "program": "dft", "energy_above_hull_meV_per_atom": 65}, "notes_on_the_results": {"notes": ["By their coarse meshes of k-points, the list's energies can be several meV off.", "The lowest orders that were compared lie within 1 meV per magnetic atom of each other, so in this method the crystal would order only below about 10 K, if at all, unless other pairs of spins couple more strongly.", "The magnetic order is undecided, since the lowest states are too close to rank with confidence. One of them has a net moment of 3.0 μB per formula unit, and the values are for another. Spins are opposed in all of the Co–Co pairs at 5.08 Å and in 2/3 at 5.32 Å. The spins form alternating (101) layers, 3.4 Å apart.", "This is the lowest state found from six collinear starts. The list's distances and energies, per Co, are from rougher runs with fewer k-points, on the structure relaxed from parallel spins. With the full k-points, and relaxed only where that promised a gain, this state lies 0.3 meV per Co below parallel spins. Relaxing this order promised next to no gain, so its structure is the one to which the parallel start relaxed. The list leaves out the state without moments, which lies at +2878.", "The electrons with a U may settle in several states, and this is the lowest that a search found in this cell."]}}